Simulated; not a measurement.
{"formula": "KHF2", "space_group": "R-3m", "property": "band gap", "method": {"name": "HSE06, without phonons or spin–orbit coupling, but for the values that name the coupling", "program": "dft"}, "notes": ["Coordinates of k are in the reciprocal axes of the conventional cell."], "structure": {"cell": {"a": 4.056, "c": 14.327}, "sites": [["K", "3a", 0, 0, 0], ["H", "3b", 0, 0, 0.5], ["F", "6c", 0, 0, 0.4207]], "relaxed_in": "r²SCAN", "starting_structure": "a calculated one from the Alexandria database"}, "values": {"band_gap_eV": 8.73, "gap_type": "direct", "valence_top_at": "Γ", "conduction_bottom_at": "Γ", "least_direct_gap_eV": 8.73, "band_gap_with_spin_orbit_eV": 8.71}, "ground_state": {"method": "r²SCAN", "program": "dft", "energy_above_hull_meV_per_atom": 20, "band_gap_eV": 7.37, "magnetic_order": "none"}, "notes_on_the_results": {"notes": ["The valence bands are as high at a point near k = (0.17, 0.17, 0), to within 0.01 eV.", "The gap with spin–orbit coupling is HSE06's, less the 0.02 eV that the coupling takes from the gap in r²SCAN on this structure.", "The remaining notes are on the crystal's structure and ground state.", "The crystal lies 20 meV per atom above another structure of this formula, a measured one (COD 1009029) in space group I4/mcm."], "on_the_method": {"known_error": "In our tests on 19 halides to which it gave over 6 eV, HSE06 was 2 eV narrower than the measured gap on average."}}, "run_times": {"this_property": ["HSE06 single point with band energies (4 atoms, 108 k-points, bands at 4 k-points): 7 s on 16 vCPUs (Intel Xeon).", "r²SCAN+SOC single point with band energies (4 atoms, 196 k-points, with a search for the band edges over many further k-points): 10 s on 4 vCPUs (Intel Xeon).", "Together these used 2.5 vCPU-minutes.", "Of these, the runs added for a study of the band edges with spin–orbit coupling (methods run: r²SCAN+SOC) used 40 vCPU-seconds.", "A calculation may also rest on runs that weren't added for it."]}}